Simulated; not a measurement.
{"formula": "Na6MgS4", "space_group": "P6_3mc", "property": "point defect", "of": {"defect": "interstitial H"}, "method": {"name": "DD-RSH-CAM supercell at one k-point, with the atoms held where r²SCAN left them after a search in PBEsol, and corrected for its size", "program": "VASP 6.6.1, with our DFT code for the band gap and the permittivities, and pydefect 0.10.1 for the correction", "known_error": "Hydrogen's levels were 0.13 eV from measured ones on average in eight semiconductors, though in wide gaps it came out deep where a shallow state is also seen."}, "notes": ["Charges from +1 to −1 were calculated, in a supercell of 66 atoms whose images lie 11.4 Å apart. There, at one mean-value k-point, away from Γ, VASP relaxed twelve defect structures with PBEsol, and then, with r²SCAN, the best at each charge that the defect held. A relaxation stops, often at its first step in the second functional, once it is predicted to gain under 4 meV more in the first or 8 meV in the second, and that gain is counted. One that runs out of steps may have up to 50 meV left. The size correction (after Kumagai and Oba) uses a static permittivity of 7.9.", "VASP then ran DD-RSH-CAM on four of the defect's structures and on the perfect cell, with the atoms held. Those are the states that were stable in r²SCAN or might become so, and the hybrid hasn't tested any other charge. The valence-band top is the perfect cell's highest level, moved by r²SCAN's step from its k-point to the true top, and the gap of 4.9 eV is DD-RSH-CAM's by our DFT code. DD-RSH-CAM's share of exact exchange falls from 100% at short range to 30% at long range, which is the inverse of the crystal's electronic permittivity, and is half way between at 0.4 Å.", "Only its likeliest places were calculated, so a lower one may have been missed. Only the nearest neighbours are listed, so longer bonds may be left out.", "The remaining notes are on the crystal's structure and ground state.", "The gap in r²SCAN is typically 20 to 30% too narrow, by our tests."], "structure": {"cell": {"a": 9.001, "c": 6.933}, "sites": [["Na", "6c", 0.146, 0.854, 0], ["Na", "6c", 0.467, 0.533, 0.3301], ["Mg", "2b", "1/3", "2/3", 0.713], ["S", "2b", "1/3", "2/3", 0.0632], ["S", "6c", 0.1856, 0.8144, 0.6041]], "relaxed_in": "r²SCAN", "starting_structure": "a guess, made by putting other elements into another crystal's structure, and relaxing or resizing it with learned potentials"}, "values": {"host_band_gap_eV": 4.86, "stable_charges": [1, -1], "transition_levels": [{"charges": "+1/-1", "above_valence_band_eV": 3.13, "below_conduction_band_eV": 1.72}]}, "ground_state": {"method": "r²SCAN", "program": "our DFT code", "energy_above_hull_meV_per_atom": 0, "magnetic_order": "none"}, "notes_on_the_results": {"notes": ["As the Fermi level rises through the gap, the defect's charge goes from +1 to −1. (+1/−1) lies 3.13 eV above the valence-band top and 1.72 eV below the conduction-band bottom. It takes more than one electron at once (negative U), and there the charge 0 lies 0.85 eV higher.", "Counting from the valence-band top, the study from r²SCAN's energies, in HSE06's gap of 3.6 eV, has (+1/−1) at 2.22 eV. That puts (+1/−1) 1.34 eV below HSE06's conduction-band bottom.", "At a charge of +1, it has 1 S at 1.35 Å, and one Na atom has moved 1.1 Å away from it. At a charge of −1, it has 3 Na at 2.25 Å."]}, "run_times": {"this_property": ["Our DFT code, r²SCAN DFPT permittivity and Born charges with their ground state (22 atoms, 36 k-points, further k-points of its own for the field's response): 34 s on 16 vCPUs (Intel Xeon).", "Our DFT code, RPA@r²SCAN dielectric matrix at one q-point with its ground state (22 atoms, 2 k-points, 2,029 empty bands, 150 eV screening cutoff): 2.2 min on 16 vCPUs (Intel Xeon).", "Our DFT code, DD-RSH-CAM single point (22 atoms, 12 k-points): 49 s on 16 vCPUs (Intel Xeon).", "Our DFT code, r²SCAN single point (22 atoms, 36 k-points): 21 s on 4 vCPUs (Intel Xeon).", "Our DFT code, HSE06 single point (22 atoms, 12 k-points): 41 s on 16 vCPUs (Intel Xeon).", "Our DFT code, r²SCAN single point with band energies (22 atoms, 80 k-points, bands at 4 k-points): 26 s on 4 vCPUs (Intel Xeon).", "Our DFT code, r²SCAN DFPT Γ-point phonons, permittivity and Born charges with their ground state (22 atoms, 36 k-points, further k-points of its own for the field's response): 86 s on 16 vCPUs (Intel Xeon).", "pydefect, finite-size charge corrections, 20 runs: 2 to 4 s each on 4 vCPUs, summing to 51 s.", "Its runs, timed or not, include those on the perfect crystal, and the semilocal search for the defect's structures."]}}